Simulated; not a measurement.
{"formula": "CsRb2CrO4", "space_group": "I-42m", "property": "electric field gradients and quadrupole couplings", "method": {"name": "r²SCAN+U (U = 1 eV on Cr)", "program": "dft", "known_error": "In our tests on 74 crystals, none a known magnet or with a U, 83 quadrupole couplings lay typically 10% from the measured ones, but small ones can be far off, and in four salts with nearly degenerate d orbitals Fe's Mössbauer splittings were mostly 1.6 to 3 times too large."}, "notes": ["The gradients are for atoms at rest. Vzz is the tensor's principal value of largest size. A coupling is the size of eQVzz/h, for the isotope's tabulated quadrupole moment Q (Stone, IAEA, INDC(NDS)-0833, 2021).", "The gradients are those of the magnetic state, whose order, uneven filling of the orbitals or slight distortion can give a site a gradient or an asymmetry that the structure's symmetry forbids. Where it makes a site's atoms differ, the largest is given. An NQR line leaves out the hyperfine field of that order, which would split it.", "The remaining notes are on the crystal's structure and ground state.", "r²SCAN+U can choose the wrong magnetic order, or give one to a crystal that really has none."], "caution": "The crystal's structure or ground state is in some doubt; see the notes after the results.", "structure": {"cell": {"a": 6.694, "c": 7.659}, "sites": [["Cs", "2a", 0, 0, 0], ["Rb", "4d", 0, 0.5, 0.25], ["Cr", "2b", 0, 0, 0.5], ["O", "8i", 0.1515, 0.1515, 0.3792]], "relaxed_in": "r²SCAN+U (U = 1 eV on Cr)", "starting_structure": "a calculated one from the Alexandria database"}, "values": {"sites": {"Cs": {"Vzz_1e21_V_per_m2": -10.9, "asymmetry": 0.0, "isotope": "133Cs", "quadrupole_coupling_size_MHz": 0.904, "highest_NQR_line_MHz": 0.194}, "Rb": {"Vzz_1e21_V_per_m2": 10.1, "asymmetry": 0.0, "Vzz_axis": "along c", "isotope": "87Rb", "quadrupole_coupling_size_MHz": 32.7, "highest_NQR_line_MHz": 16.4}, "Cr": {"Vzz_1e21_V_per_m2": -7.95, "asymmetry": 0.0, "isotope": "53Cr", "quadrupole_coupling_size_MHz": 28.8, "highest_NQR_line_MHz": 14.4}, "O": {"Vzz_1e21_V_per_m2": 3.82, "asymmetry": 0.68, "isotope": "17O", "quadrupole_coupling_size_MHz": 2.37, "highest_NQR_line_MHz": 0.66}}}, "ground_state": {"method": "r²SCAN+U", "program": "dft", "energy_above_hull_meV_per_atom": 46, "magnetic_order": "ferromagnetic", "kind_of_order_is_decided_in_this_method": false}, "notes_on_the_results": {"notes": ["The remaining notes are on the crystal's structure and ground state.", "The magnetic order is undecided, since the lowest states are too close to rank with confidence.", "The gap depends on the order: in r²SCAN+U and on the same k-points, another state, with opposed spins and no net moment, has a gap that is 0.09 eV wider.", "The electrons with a U may settle in several states, and this is the lowest that a search found in this cell.", "In our tests on oxides of tetravalent or pentavalent Cr, so narrow a gap in r²SCAN with a U was typically a quarter of HSE06's. So it may be several times too narrow, though the only one that we could set against measurement was too wide."]}, "run_times": {"this_property": ["r²SCAN+U single point with electric field gradients (8 atoms, 6×6×6 k-mesh, spin-polarised): 51 s on 4 vCPUs (Intel Xeon)."]}}